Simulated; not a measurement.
{"formula": "Ni2ZnSi", "space_group": "P4/mmm", "property": "Bader charges", "method": {"name": "r²SCAN, with Bader's analysis of the density", "program": "our DFT code", "known_error": "In our tests on over 100 crystals, our DFT code's and VASP's mean charges of an element differed by 0.01 e in the median, and by about 0.3 e at most, in perchlorates, where our DFT code's match a calculation with all the electrons."}, "notes": ["A Bader charge is not an oxidation state: in a salt it's usually smaller, and in an alloy it also counts how the atoms share the space.", "Our own script averages the atoms' charges, and gives any maximum of the density on a bond between two like atoms of a non-metal or metalloid to those atoms.", "Electrons between the atoms, as in an electride, count as an atom's unless the density has a maximum there."], "values": {"mean_charges_e": {"Ni": -0.44, "Zn": 0.25, "Si": 0.63}, "mean_basin_volumes_Å3": {"Ni": 11.7, "Zn": 11.8, "Si": 9.8}}, "structure": {"cell": {"a": 2.725, "c": 6.066}, "sites": [["Ni", "2g", 0, 0, 0.2823], ["Zn", "1c", 0.5, 0.5, 0], ["Si", "1d", 0.5, 0.5, 0.5]], "relaxed_in": "r²SCAN", "starting_structure": "a calculated one from the Alexandria database"}, "ground_state": {"method": "r²SCAN", "program": "our DFT code", "energy_above_hull_meV_per_atom": 34, "magnetic_order": "none"}, "run_times": {"this_property": ["Our DFT code, r²SCAN single point with Bader charges (4 atoms, 4,536 k-points): 18 s on 4 vCPUs (AMD EPYC)."]}}